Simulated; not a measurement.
{"formula": "NiNb4S8", "space_group": "P6_3/mmc", "property": "plasma frequency and Fermi velocity", "method": {"name": "r²SCAN", "program": "The DFT code and BoltzTraP2 26.3.1", "known_error": "In our tests on 28 metals, its plasma frequencies missed the measured ones by 13% in the median and were mostly too high, most of all in the magnets Fe and FeSn, at 1.7 and 2.6 times the measured."}, "notes": ["BoltzTraP2 interpolated the bands from 120 irreducible k-points. The sums over the Fermi surface are at 300 K, without spin–orbit coupling. The plasma frequency is Drude's, unscreened. All electrons are taken to have one mean free path λ, which isn't calculated. Correlations that make electrons heavier are left out.", "These are the figures of the magnetic order that is given, and can change much with that order.", "The remaining notes are on the crystal's structure and ground state.", "Without a U, r²SCAN can turn an insulating sulfide or selenide with moments into a metal, as r²SCAN did GaV₄S₈ in our tests, though most such metals had no gap in HSE06 either.", "r²SCAN can give a metal moments that are too large, or that the real one lacks, and can choose the wrong order."], "structure": {"cell": {"a": 6.692, "c": 11.988}, "sites": [["Ni", "2a", 0, 0, 0], ["Nb", "2b", 0, 0, 0.25], ["Nb", "6h", 0.493, 0.986, 0.25], ["S", "4f", "1/3", "2/3", 0.1166], ["S", "12k", 0.1667, 0.3334, 0.6209]], "relaxed_in": "r²SCAN", "starting_structure": "a calculated one from the Materials Project"}, "values": {"plasma_frequency_eV": 1.26, "rms_fermi_velocity_1e5_m_per_s": 1.84, "resistivity_times_mean_free_path_1e-16_ohm_m2": 61.2, "lowest_plasma_frequency_eV": 0.85, "highest_plasma_frequency_eV": 1.42, "resistivity_times_mean_free_path_along_best_axis_1e-16_ohm_m2": 49.3, "resistivity_times_mean_free_path_along_worst_axis_1e-16_ohm_m2": 118, "spin_polarisation_of_current_percent": 1}, "ground_state": {"method": "r²SCAN", "program": "dft", "energy_above_hull_meV_per_atom": 0, "magnetic_order": "ferromagnetic"}, "notes_on_the_results": {"notes": ["The plasma frequency is 1.42 eV in the ab plane and 0.85 along c, with a root mean square of 1.26.", "The resistivity times λ is 49.3 × 10⁻¹⁶ Ω m² in the ab plane and 118 along c, with a harmonic mean of 61.2.", "The mean plasma frequency is 0.89 eV for the majority spin and 0.89 eV for the minority spin, which add in squares. In these sums the two spins have 0.18 and 0.14 states per eV and atom, with root-mean-square velocities of 1.75 and 1.95 × 10⁵ m/s. With one relaxation time, the current's spin polarisation is 1%, in favour of the majority spin."]}, "run_times": {"this_property": ["r²SCAN single point with band energies, 5 runs (26 atoms, 320 k-points, spin-polarised): from 30 s (bands at 24 k-points) to 1.9 min (bands at 320 k-points) on 16 vCPUs (AMD EPYC), summing to 5.8 min.", "BoltzTraP2, band interpolation and Boltzmann transport, 3 runs (26 atoms, 16 bands): from 3 s (120 irreducible k-points) to 4 s (56 irreducible k-points) on 4 vCPUs (AMD EPYC), summing to 11 s.", "Together these used 93 vCPU-minutes."]}}